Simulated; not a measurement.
{"formula": "LiGdF4", "space_group": "I4_1/a", "property": "relaxed structure and ground state", "method": {"name": "RPBE", "program": "dft", "in_general": "The crystal is relaxed with density functional theory in a plane-wave PAW code, using RPBE, a GGA functional, with spin. DFT starts from a learned potential's guess (PET-MAD or PET-OMat) where that lies near the starting structure, and from the starting structure too where the guess goes far. A few collinear magnetic orders are tried wherever a moment survives, and the relaxation keeps the starting symmetry unless such an order lowers it. All this is at 0 K, for perfectly ordered crystals, without zero-point energy, spin–orbit coupling, a Hubbard U or long-range dispersion forces."}, "caution": "Some of these results are doubtful; see the notes after them.", "structure": {"origin_choice": 2, "cell": {"a": 5.371, "c": 11.213}, "sites": [["Li", "4a", 0, 0.25, 0.125], ["Gd", "4b", 0, 0.25, 0.625], ["F", "16f", 0.165, 0.0321, 0.7952]], "relaxed_in": "RPBE", "starting_structure": "a calculated one, made by putting other elements into a structure from the Materials Project or the Crystallography Open Database and relaxing it with the learned potential PET-OMat", "before_relaxation": {"space_group": "I4_1/a", "origin_choice": 2, "cell": {"a": 5.285, "c": 11.048}, "sites": [["Li", "4a", 0, 0.25, 0.125], ["Gd", "4b", 0, 0.25, 0.625], ["F", "16f", 0.1624, 0.0298, 0.7948]]}}, "values": {"volume_Å3_per_atom": 13.48, "density_g_per_cm3": 4.93, "formation_energy_eV_per_atom": -3.599, "band_gap_eV": 4.62, "least_direct_gap_eV": 4.62, "magnetic_order": "antiferromagnetic", "net_spin_moment_μB_per_formula_unit": 0.0, "largest_atomic_spin_moment_μB": 6.84}, "notes_on_the_results": {"notes": ["Relaxed LiGdF₄: space group I4_1/a, 12 atoms in the primitive cell, 13.48 Å³ per atom, 4.93 g/cm³", "Neighbours: Li has 4 F at 1.97 Å [LiF₄ tetrahedron, angles 102 to 126°]. Gd has 8 F (4 at 2.33 and 4 at 2.41 Å) [GdF₈ triangular dodecahedron]. F has 1 Li at 1.97 Å and 2 Gd at 2.33 and 2.41 Å. The shortest Li–Gd distance is 3.80 Å, Li–Li 3.88 Å and Gd–Gd 3.88 Å.", "Formation energy: −3.599 eV per atom, from bcc Li (space group Im-3m), ferromagnetic hcp Gd (space group P6_3/mmc) and F₂ molecules.", "Magnetism: undecided, since the lowest states are too close to rank with confidence. One has a net moment of 7.0 μB per formula unit, and the results here are for another, which is antiferromagnetic, with no net moment. Spins are opposed in all of the Gd–Gd pairs at 3.88 Å and in none at 5.37 Å. The spins form alternating (001) layers, 2.8 Å apart. The moments within atomic spheres, whose radii are about 0.4 of each atom's shortest bond and so grow with it, are Gd ±6.84 μB.", "This is the lowest state found from six collinear starts. On the structure relaxed from parallel spins, rougher runs with fewer k-points give the states these energies in meV per Gd, by the share of Gd–Gd pairs that are opposed: this order (all at 3.88 Å and none at 5.37 Å), −0.4; 3/4 at 3.88 Å and half at 5.37 Å, −0.3; half at 3.88 Å and all at 5.37 Å, −0.2; half at 3.88 Å and none at 5.37 Å, −0.2; parallel, 0. With the full k-points, and relaxed only where that promised a gain, this state lies 0.4 meV per Gd below parallel spins. This order promised next to none, so its structure is the one to which the parallel start relaxed. The gap depends on the order: in RPBE and on the same k-points, the other state, with a net moment of 7.0 μB per formula unit, has a gap that is 0.08 eV narrower. The list leaves out further states, from −0.1 up.", "Band gap (RPBE): 4.62 eV, direct, at a point near k = (0.26, 0.18, 1). The conduction bands are as low at Γ, to within 0.01 eV. Here k is in the reciprocal axes of the conventional cell."]}, "run_times": {"this_calculation": ["RPBE single point, 10 runs (spin-polarised): from 7 s (24 atoms, 18 k-points, light settings) to 27 s (12 atoms, 245 k-points) on 4 vCPUs, summing to 1.9 min.", "RPBE relaxation (12 atoms, 75 k-points, spin-polarised, 8 steps): 16 s on 4 vCPUs (Intel Xeon).", "RPBE single point with band energies (12 atoms, 245 k-points, bands at 82 k-points, spin-polarised): 9 s on 16 vCPUs (AMD EPYC).", "RPBE single point with band energies, 2 runs (12 atoms, 245 k-points, spin-polarised): 30 s (bands at 29 k-points) and 32 s (bands at 21 k-points) on 4 vCPUs (Intel Xeon).", "Together these used 15 vCPU-minutes."]}}